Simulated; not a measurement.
{"formula": "Ti2NbPd9", "space_group": "P4/mmm", "property": "magnetic ground state among collinear orders", "method": {"name": "r²SCAN", "program": "dft", "known_error": "On metals with no moment on V to Ni or in an f shell in our tests, it told rightly whether a magnet has a net moment or is an antiferromagnet in 4 of 7, gave moments to 7 of 18 that have no magnetic order, and made weak magnets' moments several times too large. Its competing phases and elements may have used any of our builds. Put on one zero, their energies agreed within 0.13 meV per atom in nine of ten, but about one magnetic run in fifty ended in another state."}, "notes": ["The moments are spins alone, and a site's is that within a sphere whose radius is about 0.4 of its atom's shortest bond."], "caution": "Some of these results are doubtful; see the notes after them.", "structure": {"cell": {"a": 3.913, "c": 11.732}, "sites": [["Ti", "2g", 0, 0, 0.3373], ["Nb", "1a", 0, 0, 0], ["Pd", "1c", 0.5, 0.5, 0], ["Pd", "2e", 0, 0.5, 0.5], ["Pd", "2h", 0.5, 0.5, 0.3336], ["Pd", "4i", 0, 0.5, 0.168]], "relaxed_in": "r²SCAN", "starting_structure": "a calculated one from the Alexandria database"}, "values": {"magnetic_order": "antiferromagnetic", "kind_of_order_is_decided_in_this_method": true, "net_moment_μB_per_formula_unit": 0.0, "site_moments_μB": {"Ti": [0.4, -0.4], "Nb": [0.38, -0.38]}, "list_of_orders": [{"order": "the ground state's order (spins opposed in all of the Ti–Ti pairs at 3.82 Å, all at 3.91 Å and all of the Nb–Ti pairs at 3.96 Å)", "energy_meV_per_magnetic_atom": -4.2}, {"order": "parallel spins", "energy_meV_per_magnetic_atom": 0}, {"order": "spins opposed in none of the Ti–Ti pairs at 3.82 Å and half at 3.91 Å (0.1 μB on Nb)", "energy_meV_per_magnetic_atom": 1.5}]}, "ground_state": {"method": "r²SCAN", "program": "dft", "energy_above_hull_meV_per_atom": 53}, "notes_on_the_results": {"notes": ["By their coarse meshes of k-points, the list's energies can be several meV off.", "Spins are opposed in all of the Ti–Ti pairs at 3.82 Å and in all of the Nb–Nb pairs at 3.91 Å. DFT often gives a metal weak moments that the real one lacks, so this one's may not be real.", "This is the lowest state found from 14 collinear starts. The list's distances and energies, per Ti or Nb atom, are from rougher runs with fewer k-points, on the structure relaxed from parallel spins. With the full k-points, and relaxed only where that promised a gain, this state lies 5.4 meV per Ti or Nb atom below parallel spins. Relaxing this order promised next to no gain, so its structure is the one to which the parallel start relaxed. The list leaves out further states, from +2.7 up."]}}